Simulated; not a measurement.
{"formula": "Sc8CP3Se4", "space_group": "R-3m", "property": "Bader charges", "method": {"name": "r²SCAN, with Bader's analysis of the density", "program": "our DFT code", "known_error": "In our tests on over 100 crystals, our DFT code's and VASP's mean charges of an element differed by 0.01 e in the median, and by about 0.3 e at most, in perchlorates, where our DFT code's match a calculation with all the electrons."}, "notes": ["Sites are numbered by element in the order of the structure's list, and are given only where an element's atoms differ by 0.05 e or more.", "A Bader charge is not an oxidation state: in a salt it's usually smaller, and in an alloy it also counts how the atoms share the space.", "Our own script averages the atoms' charges, and gives any maximum of the density on a bond between two like atoms of a non-metal or metalloid to those atoms.", "Electrons between the atoms, as in an electride, count as an atom's unless the density has a maximum there."], "values": {"mean_charges_e": {"Sc": 1.69, "C": -2.27, "P": -1.88, "Se": -1.39}, "charges_of_unlike_sites_e": {"Se1": -1.34, "Se2": -1.41}, "mean_basin_volumes_Å3": {"Sc": 10.7, "C": 20.5, "P": 26.7, "Se": 28.6}}, "structure": {"cell": {"a": 7.463, "c": 18.716}, "sites": [["Sc", "6c", 0, 0, 0.2576], ["Sc", "18h", 0.1549, 0.8451, 0.0714], ["C", "3a", 0, 0, 0], ["P", "9e", 0.5, 0, 0], ["Se", "3b", 0, 0, 0.5], ["Se", "9d", 0.5, 0, 0.5]], "relaxed_in": "r²SCAN", "starting_structure": "a calculated one from the Alexandria database"}, "ground_state": {"method": "r²SCAN", "program": "our DFT code", "energy_above_hull_meV_per_atom": 26, "magnetic_order": "none"}, "run_times": {"this_property": ["Our DFT code, r²SCAN single point with Bader charges (16 atoms, 9×9×9 k-mesh): 21 s on 16 vCPUs (AMD EPYC)."]}}